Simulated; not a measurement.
{"series": "Loss of X from Rh(chd)X as a radical, in the gas", "what_changes": "the ligand X", "about": "These values are gathered from the members' own records, and the series may have further members that aren't given here. A pair of members is compared in the methods that have both. The methods disagree on it if two put it in opposite orders, each by more than any stated margin, and it's otherwise too close to tell if one is within that margin. Signs are counted likewise. A percentage is null where the mean size is within the margin. Agreement between methods doesn't show that they're right.", "quantities": [{"quantity": "the reaction's enthalpy at 298 K, in kJ/mol", "methods_and_checks": ["Single points, in Gaussian bases, on PBE0-D3(BJ) structures, with shared vibrational and spin–orbit terms. CCSD(T) is in a triple-zeta basis, with MP2's correction to quadruple zeta. A member may never have been made. The check that follows covers only the members that are marked as within it. On 30 measured transition metals' bond enthalpies (nearly all to F, Cl or methyl, and none of them to Zr or Hf), ωB97M-V is off by a mean of 18 kJ/mol (4.8%), and passes the marks that were set beforehand."], "members": [{"member": "RhCp(chd) (X = Cp)", "note": "ωB97M-V's reaction energy is 38 kJ/mol below CCSD(T)'s 491 (both electronic), so the main value is unsure. Its own record has more doubts.", "ωB97M-V": 435.7, "PBE0-D3(BJ)": 439.4, "r²SCAN-D4": 443.7, "ωB97M(2)": 490.4, "CCSD(T)": 474.1}, {"member": "Rh(MeCp)(chd) (X = MeCp, methylcyclopentadienyl)", "note": "ωB97M-V's reaction energy is 42 kJ/mol below CCSD(T)'s 486 (both electronic), so the main value is unsure. Its own record has more doubts.", "ωB97M-V": 429.2, "PBE0-D3(BJ)": 432.2, "r²SCAN-D4": 436.6, "ωB97M(2)": 486.3, "CCSD(T)": 471.4}, {"member": "Rh(EtCp)(chd) (X = EtCp, ethylcyclopentadienyl)", "note": "ωB97M-V's reaction energy is 42 kJ/mol below CCSD(T)'s 489 (both electronic), so the main value is unsure. Its own record has more doubts.", "ωB97M-V": 432.2, "PBE0-D3(BJ)": 434.3, "r²SCAN-D4": 438.0, "ωB97M(2)": 489.3, "CCSD(T)": 474.5}, {"member": "Rh(C5Me5)(chd) (X = C5Me5, pentamethylcyclopentadienyl)", "note": "ωB97M-V's reaction energy is 47 kJ/mol below CCSD(T)'s 489 (both electronic), so the main value is unsure. Its own record has more doubts.", "ωB97M-V": 427.3, "PBE0-D3(BJ)": 426.7, "r²SCAN-D4": 429.2, "ωB97M(2)": 488.3, "CCSD(T)": 474.5}, {"member": "Rh(allyl)(chd) (X = allyl, allyl)", "note": "ωB97M-V's reaction energy is 27 kJ/mol below CCSD(T)'s 375 (both electronic), so the main value is unsure. The DFT code warned of allyl in CCSD(T) (reference not lowest), so that method's value is less sure. Its own record has more doubts.", "ωB97M-V": 335.7, "PBE0-D3(BJ)": 337.1, "r²SCAN-D4": 342.1, "ωB97M(2)": 375.7, "CCSD(T)": 362.9}, {"member": "Rh(acac)(chd) (X = acac, acetylacetonato)", "note": "ωB97M-V's reaction energy is 30 kJ/mol below CCSD(T)'s 474 (both electronic), so the main value is unsure. Its own record has more doubts.", "ωB97M-V": 429.6, "PBE0-D3(BJ)": 433.5, "r²SCAN-D4": 456.2, "ωB97M(2)": 467.4, "CCSD(T)": 459.1}, {"member": "Rh(hfac)(chd) (X = hfac, hexafluoroacetylacetonato)", "note": "ωB97M-V's reaction energy is 29 kJ/mol below CCSD(T)'s 515 (both electronic), so the main value is unsure. Its own record has more doubts.", "ωB97M-V": 471.2, "PBE0-D3(BJ)": 476.6, "r²SCAN-D4": 499.7, "ωB97M(2)": 508.1, "CCSD(T)": 499.7}, {"member": "Rh(iPr-amd)(chd) (X = iPr-amd, N,N'-diisopropylacetamidinato)", "note": "ωB97M-V's reaction energy is 36 kJ/mol below CCSD(T)'s 455 (both electronic), so the main value is unsure. Its own record has more doubts.", "ωB97M-V": 405.9, "PBE0-D3(BJ)": 404.9, "r²SCAN-D4": 412.9, "ωB97M(2)": 448.2, "CCSD(T)": 441.9}], "agreement": {"margin": 4.0, "all methods": {"on_each_member's_sign": {"agree": 8, "disagree": 0}, "on_each_pair's_order": {"agree": 18, "disagree": 4, "too_close_to_tell": 6}}, "PBE0-D3(BJ) against ωB97M-V": {"on_each_member's_sign": {"agree": 8, "disagree": 0}, "on_each_pair's_order": {"agree": 22, "disagree": 0, "too_close_to_tell": 6}, "mean_difference": 2.24, "mean_absolute_difference_as_percent_of_the_mean_size": 0.6, "mean_absolute_difference_in_changes_between_members_as_percent_of_their_mean_size": 6.7}, "r²SCAN-D4 against ωB97M-V": {"on_each_member's_sign": {"agree": 8, "disagree": 0}, "on_each_pair's_order": {"agree": 21, "disagree": 1, "too_close_to_tell": 6}, "mean_difference": 11.5, "mean_absolute_difference_as_percent_of_the_mean_size": 2.7, "mean_absolute_difference_in_changes_between_members_as_percent_of_their_mean_size": 26.6}, "ωB97M(2) against ωB97M-V": {"on_each_member's_sign": {"agree": 8, "disagree": 0}, "on_each_pair's_order": {"agree": 20, "disagree": 0, "too_close_to_tell": 8}, "mean_difference": 48.4, "mean_absolute_difference_as_percent_of_the_mean_size": 11.5, "mean_absolute_difference_in_changes_between_members_as_percent_of_their_mean_size": 29.6}, "CCSD(T) against ωB97M-V": {"on_each_member's_sign": {"agree": 8, "disagree": 0}, "on_each_pair's_order": {"agree": 19, "disagree": 0, "too_close_to_tell": 9}, "mean_difference": 36.4, "mean_absolute_difference_as_percent_of_the_mean_size": 8.7, "mean_absolute_difference_in_changes_between_members_as_percent_of_their_mean_size": 22.4}}}]}